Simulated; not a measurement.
{"material": "amorphous Si₈₆Ti₈Al₆ oxynitride with 12% N", "family": "silicate, aluminate and oxynitride glasses", "design": {"Al": 6, "Mg": 0, "Sr": 0, "La": 0, "Y": 0, "Sc": 0, "Ta": 0, "Ti": 8, "nitrogen": 12}, "nominal_atomic_percent": {"Si": 30.09, "Ti": 2.8, "Al": 2.1, "O": 57.22, "N": 7.8}, "method": "A learned potential (a NEP fitted to r²SCAN) cooled 16 melts of about 400 atoms from 4064 K at 7 K/ps in LAMMPS. Anions were kept from pairing in the melts, and any percentage of N in the name is of the anions. The densities and neighbours are the potential's, at 300 K, over the 16 that stayed amorphous. The mean coordination counts the anions around a cation, which lie within 2.4 Å of Al, 2.1 Å of Si and 2.55 Å of Ti, or 0.1 Å more for nitrogen. The neighbours are counted in the same way. The rest are means over small cells, which the potential quenched faster. r²SCAN in the DFT code relaxed the atoms without spin, in a cell whose volume the potential had set, and HSE06 was run on the result. A gap lies between a cell's highest filled and lowest empty levels at Γ, so tail and defect states count. The formation energy is from the elements' crystals and O₂ and N₂ molecules, with no correction. The quench is many orders of magnitude faster than any real melt's, and the glass has no hydrogen or pores, so a deposited film may be denser or lighter. This composition may crystallise, unmix or lose nitrogen when it is really melted.", "check_against_measurements": {"summary": "This method's density was compared with 56 measurements on bulk silicate, aluminate and oxynitride glasses, of which 23 were new after the potential's last refit. It was 4% low on average and 11% low at worst, in the only glass with Ta, and a change between two glasses was off by 3.7% (root mean square). Only one glass had Ti, and every one with nitrogen also had Mg, Sr, Sc, Y or La. The number density is the same quantity over the known mean mass, so it has the same errors. No deposited film was compared, and nor was any gap, formation energy or coordination number.", "properties": {"density": {"bar": "met", "least_change_taken_as_resolved": "8%"}, "number density": {"bar": "met", "least_change_taken_as_resolved": "8%"}}}, "density_g_per_cm3": {"mean": 2.376, "standard_error": 0.013}, "atoms_per_nm3": {"mean": 69.452, "standard_error": 0.368}, "mean_coordination": {"mean": 4.029, "standard_error": 0.005}, "formation_energy_ev_per_atom": {"mean": -2.659, "standard_error": 0.015}, "r2scan_gap_ev": {"mean": 2.64, "standard_error": 0.137}, "hse06_gap_ev": {"mean": 3.791, "standard_error": 0.137}, "each_glass_density_g_per_cm3": [2.327, 2.318, 2.419, 2.391, 2.354, 2.339, 2.369, 2.321, 2.393, 2.368, 2.417, 2.463, 2.472, 2.36, 2.3, 2.404], "neighbours": {"Al": {"O": {"number": 3.304, "distance_angstrom": 1.785}, "N": {"number": 0.659, "distance_angstrom": 1.879}}, "Si": {"O": {"number": 3.357, "distance_angstrom": 1.629}, "N": {"number": 0.64, "distance_angstrom": 1.733}}, "Ti": {"O": {"number": 3.464, "distance_angstrom": 1.907}, "N": {"number": 0.955, "distance_angstrom": 1.96}}}, "small_cells": {"asked": 6, "relaxed": 6, "with_hse06": 6, "whose_relaxation_ended_early": 0, "with_crystalline_order": 0}, "run_times": ["a learned potential's quench at 7 K/ps in LAMMPS, 4 melts to a run, 4 runs (400 atoms): 3,197 to 4,974 s each on 4 vCPUs (AMD EPYC).", "a learned potential's quench of 6 small cells in LAMMPS (80 atoms): 211 s on 4 vCPUs (AMD EPYC).", "r²SCAN relaxation, 6 runs (80 to 83 atoms): 36 to 192 s each on 16 vCPUs (AMD EPYC).", "r²SCAN single point, 6 runs (80 to 83 atoms): 9 to 12 s each on 16 vCPUs (AMD EPYC).", "HSE06 single point, 6 runs (80 to 83 atoms): 24 to 26 s each on 16 vCPUs (AMD EPYC, Intel Xeon)."]}